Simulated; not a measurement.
{"material": "amorphous In₆₆Ga₂₄Sn₁₀ oxide", "nominal_atomic_percent": {"Ga": 9.41, "In": 25.88, "O": 60.78, "Sn": 3.92}, "how_its_cells_were_made": "The learned potential PET-MAD-S 1.6 cooled 6 melts of about 100 atoms (starting temperature 3400 to 3900 K) at 76 to 250 K/ps, with its pressure corrected to DFT's, to 45% of their starting temperature, and then to 300 K in a few ps. VASP, in r²SCAN+rVV10 without spin, then relaxed each glass's atoms and volume at 0 K. Springs kept the hot anions from pairing. So fast a quench leaves more disorder than a real glass has, and the composition may really crystallise or unmix.", "cell": "Number 6 of 6. One cell's values scatter about the glass's.", "atoms_in_the_cell": {"Ga": 9, "In": 25, "O": 59, "Sn": 4}, "structure": {"method": "A learned potential's quench, last relaxed in r²SCAN+rVV10 by our DFT code.", "cubic_cell_side_angstrom": 10.766, "positions_angstrom": {"Ga": [[5.8, 7.56, 1.94], [10.46, 9.83, 7.71], [7.7, 9.98, 6.43], [5.99, 9.93, 3.98], [6.14, 3.43, 1.01], [1.97, 0.05, 9.44], [9.04, 4.94, 0.09], [0.85, 2.58, 0.22], [4.26, 1.87, 5.99]], "In": [[9.21, 9.34, 3.17], [4.33, 9.42, 6.84], [9.57, 1.91, 8.25], [1.56, 10.51, 4.97], [6.2, 6.21, 9.6], [6.3, 3.74, 7.56], [2.71, 2.48, 2.95], [10.3, 2.24, 3.64], [7.08, 2.29, 4.02], [9.27, 4.28, 6.07], [8.61, 8.86, 0.07], [1.72, 3.48, 5.93], [3.23, 5.43, 0.5], [0.73, 4.91, 8.51], [4.67, 4.74, 3.99], [3.87, 8.54, 9.87], [1.19, 10.19, 1.78], [1.01, 5.23, 2.77], [0.75, 7.14, 5.71], [4.95, 0.41, 1.52], [3.66, 6.28, 7.46], [0.77, 7.58, 10.57], [6.56, 6.9, 6.01], [3.43, 7.79, 4.11], [8.87, 7.07, 8.28]], "O": [[1.95, 6.3, 4.27], [0.0, 0.9, 0.64], [10.34, 8.65, 1.26], [4.99, 5.56, 5.9], [0.5, 0.52, 8.48], [5.41, 8.61, 5.15], [8.09, 6.87, 10.29], [0.46, 9.19, 6.18], [2.59, 6.8, 9.49], [2.94, 7.9, 6.19], [5.04, 7.69, 8.23], [2.13, 9.22, 3.46], [4.87, 10.36, 10.39], [9.09, 0.13, 7.11], [5.58, 0.9, 3.55], [2.0, 9.41, 10.75], [0.88, 3.11, 2.03], [7.21, 4.52, 10.76], [1.7, 6.53, 1.32], [9.85, 3.17, 10.43], [4.94, 6.99, 0.37], [7.16, 5.81, 7.76], [8.81, 2.45, 5.11], [0.06, 4.29, 4.51], [1.95, 4.04, 10.02], [8.05, 8.19, 6.65], [10.16, 6.07, 6.96], [10.19, 8.57, 9.05], [7.59, 7.58, 2.35], [7.79, 5.46, 4.86], [5.28, 9.26, 2.39], [2.96, 0.73, 2.03], [7.21, 9.25, 9.42], [10.66, 0.04, 3.44], [0.14, 3.27, 7.33], [6.12, 10.59, 7.22], [3.53, 3.15, 4.77], [1.34, 1.81, 4.67], [3.08, 9.85, 8.39], [5.93, 2.61, 5.85], [6.15, 3.81, 2.83], [8.61, 2.4, 2.41], [9.91, 7.52, 4.06], [3.13, 4.49, 2.5], [1.94, 5.32, 6.9], [4.42, 3.65, 0.34], [4.7, 4.75, 8.67], [3.17, 2.58, 7.37], [3.57, 0.21, 5.62], [8.3, 3.45, 7.74], [8.27, 1.0, 9.63], [10.33, 5.9, 9.84], [8.18, 10.32, 1.55], [9.65, 5.28, 1.86], [4.88, 6.64, 3.2], [2.44, 1.63, 10.22], [7.73, 10.12, 4.55], [6.51, 1.64, 0.76], [5.5, 2.08, 8.82]], "Sn": [[8.74, 1.36, 0.76], [3.7, 2.95, 9.3], [8.68, 6.2, 3.28], [6.39, 0.28, 9.23]]}}, "density": {"method": "The volume that VASP's r²SCAN+rVV10 gave after the learned potential's quench.", "known_error": "It was 4% from the measured density (root mean square) in 45 oxide glasses and dense films.", "g_per_cm3": 6.54}, "thermal_conductivity": {"method": "Calculated by the harmonic theory of Allen and Feldman, in r²SCAN+rVV10 without spin, by our plane-wave PAW DFT code. That relaxed the cell's atoms again at its volume, to 0.003 eV/Å, and found its force constants by perturbation theory, at 500 eV and Γ. They were interpolated to 4×4×4 wavevectors, with the long-ranged forces of the Born charges. A mode's diffusivity sums its couplings to the others by the heat flux, and we gave that sum's delta function a Gaussian's standard deviation of 1 meV, which is four spacings of the lower half of the modes. The modes have Bose–Einstein statistics, and the structure is frozen at every temperature. Anharmonicity, the long free paths of sound waves, any electrons' heat and a film's interfaces are left out.", "known_error": "It usually reads low, and it failed its check on films. For about 55 bulk oxide glasses at room temperature, it gave a median 0.8 of the measured value, and 0.65 to 1.1 for eight in ten. About a quarter of those were measured as diffusivities, which we multiplied by our own heat capacities. For 19 oxide and nitride films the median was 0.8 too, but that range was 0.5 to 1.6, and it predicted the changes between one laboratory's films no better than assuming none. In–Zn and In–Ga–Zn oxides read 0.45 to 0.75, and no oxide of Hf or Zr could be checked. Other temperatures are nearly unchecked, and the cold values can be much lower still, as Si₃N₄'s was at 100 K.", "at_300_k_w_per_m_k": 0.788, "along_x_y_and_z_at_300_k_w_per_m_k": [0.791, 0.763, 0.809], "by_temperature_w_per_m_k": {"100 K": 0.455, "150 K": 0.591, "200 K": 0.682, "250 K": 0.745, "300 K": 0.788, "400 K": 0.84, "500 K": 0.868, "600 K": 0.885}}, "dielectric_response": {"method": "Perturbation theory in r²SCAN+rVV10 by our DFT code, on a shifted 2×2×2 mesh, with the ions' part from the harmonic modes at Γ. One soft mode can dominate that part in a cell.", "known_error": "These weren't themselves checked against measurements. In 356 oxide cells both constants were a median 2% above those of a method in VASP, whose static constant erred by about 25% against measured oxides. That one was 1.6 to 1.8 times too high for five of nine films with much La or Zr, and only 0.4 to 0.6 of the four highest measured constants, those of Nb₂O₅, SrTa₂O₆, LaLuO₃ and a bismuth borate.", "electronic_dielectric_constant": 4.29, "static_dielectric_constant": 16.4, "mean_born_charges_e": {"Ga": 2.97, "In": 3.28, "O": -2.11, "Sn": 3.93}}, "notes_on_the_results": {"remarks": ["1 of the 6 melts showed Bragg peaks at first, and ended amorphous only when cooled again, faster."]}, "run_times": ["r²SCAN+rVV10 relaxation, perturbation theory with a field and Allen–Feldman sums in our DFT code (97 atoms): 723 s on 16 vCPUs (AMD EPYC)."]}